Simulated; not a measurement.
{"formula": "ZnSiP2", "space_group": "I-42d", "property": "the elastic constants, and the bulk, shear and Young's moduli", "method": {"name": "small strains, starting from the crystal as relaxed in revTPSS", "program": "VASP 6.6.1", "run_in": "revTPSS", "as_run": ["VASP strained the relaxed crystal, in revTPSS."], "in_general": "The cell is strained slightly along each independent direction, its atoms are relaxed, and the elastic constants are read from the stresses, in the ground state's own method and magnetic order. The moduli are Hill's means for a dense polycrystal at 0 K. They say how a perfect crystal gives at first, and nothing of when it yields or breaks. Our DFT code, VASP or ABINIT gives the forces and stresses, and our own scripts fit the constants to them. Outside our DFT code they also relax the atoms, and they correct VASP's stress for its cutoff."}, "notes": ["VASP strained the relaxed crystal, in revTPSS."], "structure": {"cell": {"a": 5.381, "c": 10.454}, "sites": [["Zn", "4a", 0, 0, 0], ["Si", "4b", 0, 0, 0.5], ["P", "8d", 0.2675, 0.25, 0.125]], "relaxed_in": "revTPSS", "starting_structure": "a calculated one from the Open Quantum Materials Database"}, "values": {"bulk_modulus_in_GPa": 89, "shear_modulus_in_GPa": 53, "Young's_modulus_in_GPa": 133}, "notes_on_the_results": {"notes": ["Elastic constants in GPa (atoms relaxed under strains of about 1%, x along a and y in the plane of a and b): C₁₁ = 138, C₁₂ = 61.5, C₁₃ = 66.4, C₃₃ = 135, C₄₄ = 69.7, C₆₆ = 67.4.", "A polycrystal, by Hill's mean: bulk modulus 88.9 GPa, shear modulus 53.2 GPa, Young's modulus 133 GPa, Poisson's ratio 0.25."]}, "run_times": {"this_calculation": ["The learned potential PET-OMat, finite-difference Hessian to precondition DFT's relaxation, 4 runs (8 atoms): 12 to 13 s each on 4 vCPUs (Intel Xeon), summing to 49 s.", "VASP, revTPSS relaxation in a fixed cell for the elastic constants, 4 runs (8 atoms, 147 k-points, 3 steps): 85 s to 4.4 min each on 16 vCPUs, summing to 10 min.", "Together these used 2.9 vCPU-hours."]}}